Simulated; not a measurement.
{"step": "CH3N(CH3)CH2CN(CH2)CH3* → CH3N(CH2)CCH2* + N(CH3)2*", "face": "NiSi₂(111)", "about": "Part of a network of reactions for the thermal atomic layer deposition of NiSi2 on itself. The slab was cut from the crystal at rev-vdW-DF2's lattice (a = 5.437 Å), and is 10.9 Å thick, with its lowest 50% of atoms held and Si outermost. In rev-vdW-DF2 it had the lowest surface energy of 18 endings of 9 low-index faces that aren't polar, each in its smallest cell, at chemical potentials midway between those of the film's equilibria with its two neighbouring solids. In rev-vdW-DF2's tests of this slab with Cl, CO and an adatom, a finer k-mesh than the energies' moved an energy of adsorption by up to 0.02 eV (2.5%), a wider cell (where the site was the same) by 0.009 eV (1.1%), and more held layers by 0.01 eV (1.2%), where the percentages are of those energies' mean size.", "method": "Plane-wave PAW DFT in our DFT code. rev-vdW-DF2 made the structures and vibrations, from starts that learned potentials proposed, and r²SCAN+rVV10, optB88-vdW and RPBE are single points on those structures. optB88-vdW is close kin to rev-vdW-DF2, so their agreement shows little, and RPBE has no dispersion, so it binds large fragments too weakly. A star marks what is adsorbed. Each fragment is alone in its cell on a clean face, where a film that grows is crowded and rough. Energies are electronic, with no zero-point energy unless they say so. The slab is Ni36Si72, with its lowest 54 atoms held, in a cell of 1.15 nm² by 27.5 Å, with a dipole correction. Its k-mesh is 2×2 shifted for structures and 3×3 shifted for energies, which are extrapolated from a Gaussian smearing of 0.2 eV. Each energy had a search for lower electronic states. rev-vdW-DF2's also tested for a magnet, and the other methods have spin only where it found one. Wavenumbers are with the slab held still, so by the reduced mass the stretch of a bond to one of its atoms is too low, by up to about half where that atom is much the lighter. Reactants and products are each at their lowest found, and apart, from runs that aren't among those timed here. Atoms count as bonded within 1.22 times the sum of their covalent radii plus 0.1 Å, and hollows of different stacking aren't told apart.", "search": "The learned potential PET-MAD began 18 scans and 40 guesses with the bonds half made, and refined the lowest, which it also tried at 24 other places. Another learned potential climbed from 32 copies of the lowest tops. DFT tried 2 of the lowest paths, and a lower one may exist. Moves between sites and conformers are taken to be faster than the step. One calculator jumped between all these structures, which is the likely cause of any warning on its trajectory's energy.", "known_errors": ["Against 15 barriers of small molecules on Ru, Rh, Ir and NiAl, derived from measurements (three are those of functionals that match molecular beams, one of them RPBE), the mean absolute error was 0.41 eV (46% of the mean size) in rev-vdW-DF2, 0.50 (55%) in r²SCAN+rVV10, 0.35 (39%) in optB88-vdW and 0.16 (18%) in RPBE. On average rev-vdW-DF2 put the 7 from the gas 0.56 eV (77%) too low, the 5 splittings on the surface 0.29 eV (31%) too low and the 3 recombinations 0.28 eV (22%) too high. In rev-vdW-DF2, 29 differences between them of over 0.2 eV (0.87 on average) were 58% off, and 86% had the right sign. So rev-vdW-DF2 missed our pass mark (0.2 eV and 25%, with differences under 50% off and 85% right in sign). RPBE met it. Trends between faces are barely tested. No measured case had a halogen, a precursor or a large ligand, or was on Mo or a silicide.", "A random 162 steps were searched again on PET-MAD alone, about three times as hard and from another seed. In rev-vdW-DF2 its top was over 0.1 eV lower (about 14% of a typical barrier) in 24, and that much higher in 11. Only 10 of the lower ones were converged saddles that lead to the products, and those were at most 0.5 eV lower.", "As a test of the program alone, VASP made r²SCAN+rVV10 single points on the same structures for 1099 steps of smaller fragments without spin. Its barriers differed from our DFT code's by a mean 0.004 eV (0.6% of their mean size), and by at most 0.03."], "outcome": "The top is a saddle that was converged on DFT's forces, with a negative curvature along its mode. DFT relaxations from its two sides gave the structures before and after it. Those could stop at 0.05 eV/Å, so either may be a shelf and no true minimum.", "top_above_the_reactants_eV": {"rev-vdW-DF2": 0.62, "r²SCAN+rVV10": 0.67, "optB88-vdW": 0.53, "RPBE": 0.52, "range": "0.15 eV, 26% of their mean size (0.14 eV without RPBE)"}, "reaction_energy_eV": {"rev-vdW-DF2": -0.45, "r²SCAN+rVV10": -0.5, "optB88-vdW": -0.53, "RPBE": -0.81, "range": "0.36 eV, 63% of their mean size (0.08 eV without RPBE)", "signs": "agree"}, "rates": {"about": "By transition-state theory, at kT/h over the highest in free energy of the top and the two sides, with no tunnelling, diffusion or count of equivalent paths. Where two fragments meet, a constant is per site, and is to be multiplied by both coverages. The adsorbate's atoms vibrate harmonically on a rigid slab, with imaginary modes and those under 50 cm⁻¹ raised to that, which understates the entropy of what is loosely bound.", "°C": [200, 300, 400], "forward": {"rev-vdW-DF2_zero_point_change_to_the_top_eV": -0.11, "rev-vdW-DF2_prefactor_over_the_top_at_300_°C_per_s": "3.4e+13", "log10_rate_constant_per_s": {"rev-vdW-DF2": [8.0, 9.1, 9.8], "r²SCAN+rVV10": [7.5, 8.6, 9.4], "optB88-vdW": [9.0, 9.8, 10.5], "RPBE": [9.0, 9.9, 10.5], "range": [1.5, 1.3, 1.1], "range_without_RPBE": [1.5, 1.2, 1.1]}}, "backward": {"rev-vdW-DF2_zero_point_change_to_the_top_eV": 0.03, "rev-vdW-DF2_prefactor_over_the_top_at_300_°C_per_s": "9.8e+11", "log10_rate_constant_per_s": {"rev-vdW-DF2": [0.2, 2.3, 3.7], "r²SCAN+rVV10": [-0.8, 1.4, 3.0], "optB88-vdW": [0.3, 2.4, 3.8], "RPBE": [-2.6, 0.0, 1.7], "range": [2.9, 2.4, 2.1], "range_without_RPBE": [1.1, 1.0, 0.8]}}}, "in_rev-vdW-DF2": {"apart": {"CH3N(CH3)CH2CN(CH2)CH3*": "C to 1 Si; C to 1 Ni and 1 Si; N to 1 Si", "CH3N(CH2)CCH2*": "C to 1 Si (×2); C to 1 Ni and 1 Si", "N(CH3)2*": "N to 1 Si"}, "along_the_path": {"before": {"eV_against_the_top_on_the_structures_mesh": -0.62, "parting_C10–N13_Å": 1.52, "bonded": "C to 1 Si; C to 1 Ni and 1 Si; N to 1 Si"}, "top": {"eV_against_the_top_on_the_structures_mesh": 0.0, "parting_C10–N13_Å": 2.24, "bonded": "C to 1 Si; C to 1 Ni and 1 Si; N to 1 Si"}, "after": {"eV_against_the_top_on_the_structures_mesh": -0.6, "parting_C10–N13_Å": 4.56, "bonded": "C to 1 Si (×2); N to 1 Si"}}, "at_the_top": {"bonds_to_the_slab_Å": {"C1–Si(s)": [1.93], "C9–Si(s)": [1.93], "C9–Ni(s)": [2.23], "N13–Si(s)": [1.82]}, "own_bonds_Å": {"C1–N4": 1.45, "N4–C5": 1.46, "N4–C9": 1.44, "C9–C10": 1.39, "N13–C14": 1.46, "N13–C18": 1.46}, "bader_charge_e": -1.74, "bader_charges_e": {"C1": -0.26, "N4": -0.99, "C5": 0.34, "C9": -0.35, "C10": 0.01, "N13": -1.28, "C14": 0.32, "C18": 0.31}, "work_function_eV": {"clean": 4.74, "with_it": 3.65}, "d_band_centre_of_the_bonded_atoms_when_clean_eV": -2.67, "largest_move_of_a_slab_atom_Å": 0.12, "wavenumbers_cm-1": "173i 83 87 127 144 172 187 198 238 242 248 272 283 303 319 334 352 491 530 550 596 747 755 836 909 972 994 1027 1062 1065 1083 1104 1116 1136 1150 1194 1212 1216 1303 1382 1391 1403 1410 1421 1423 1430 1436 1444 1450 1454 2847 2870 2884 2895 2941 2943 2956 2964 2993 3010 3017 3021 3081", "structure_Å": "C1 0.00 0.00 1.86; H2 0.53 -0.91 2.18; H3 0.34 0.84 2.49; N4 -1.43 -0.23 1.92; C5 -1.91 -0.89 3.13; H6 -1.35 -1.82 3.28; H7 -1.80 -0.26 4.04; H8 -2.98 -1.14 3.00; C9 -2.27 0.81 1.38; C10 -2.68 1.87 2.18; H11 -2.42 1.91 3.24; H12 -3.56 2.46 1.88; N13 -1.49 3.75 1.88; C14 -0.19 3.51 2.51; H15 -0.34 3.11 3.54; H16 0.40 4.44 2.58; H17 0.39 2.78 1.94; C18 -2.23 4.77 2.61; H19 -3.25 4.86 2.21; H20 -1.74 5.76 2.54; H21 -2.29 4.49 3.68; Si(s) 0.42 0.28 -0.01; Ni(s) -1.55 1.46 -0.62; Si(s) -3.49 0.26 -0.01; Si(s) -1.53 3.73 0.06"}}, "run_times": ["a search for a fragment's poses with the learned potential PET-MAD (129 atoms): 994 s on 16 vCPUs (AMD EPYC).", "a search for a step's saddles with the learned potential PET-MAD (129 atoms): 1,387 s on 16 vCPUs (AMD EPYC).", "rev-vdW-DF2 search for a saddle and its ends in our DFT code, with the learned potential PET-MAD choosing the steps (129 atoms): 678 s on 16 vCPUs (AMD EPYC).", "rev-vdW-DF2 relaxation of a slab in our DFT code (108 atoms): 33 s on 16 vCPUs (AMD EPYC).", "rev-vdW-DF2 single point on a slab in our DFT code, with a search for lower electronic states, 3 runs (108 to 129 atoms): 26 to 1,174 s each on 16 vCPUs (AMD EPYC, Intel Xeon).", "r²SCAN+rVV10 single point on a slab in our DFT code, with a search for lower electronic states, 2 runs (108 to 129 atoms): 128 to 460 s each on 16 vCPUs (AMD EPYC, Intel Xeon).", "optB88-vdW single point on a slab in our DFT code, with a search for lower electronic states, 2 runs (108 to 129 atoms): 47 to 53 s each on 16 vCPUs (AMD EPYC).", "RPBE single point on a slab in our DFT code, with a search for lower electronic states, 2 runs (108 to 129 atoms): 45 to 53 s each on 16 vCPUs (AMD EPYC).", "searches for saddles and their ends with a learned potential, and not DFT (129 atoms): 21 s on one shared H100.", "rev-vdW-DF2 force constants of an adsorbate by finite differences in our DFT code, 4 runs (129 atoms): 640 to 2,082 s each on 16 vCPUs (AMD EPYC, Intel Xeon)."]}